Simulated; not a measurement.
{"formula": "ZnTa2O6", "space_group": "P4_2/mnm", "property": "lattice thermal conductivity", "of": {"temperature_K": 600}, "method": {"name": "the phonons' Boltzmann equation with three-phonon, four-phonon and isotope scattering, and wave-like tunnelling between branches, on forces from r²SCAN", "program": "The DFT code, phono3py 4.13 and FourPhonon 1.3, with our own scripts for the force constants", "known_error": "In our tests near 300 K, some in PBEsol, crystals that were too anharmonic for this method or had imaginary modes came out at 0.3 to 4 times the measured value."}, "notes": ["The crystal is taken as perfectly ordered, and any mixing of its elements on one kind of site, as in a solid solution, would usually lower the conductivity, and greatly if their masses differ widely.", "Wavevectors q are in the reciprocal axes of the conventional cell.", "The values leave out spin–orbit coupling.", "The remaining notes are on the crystal's structure and ground state.", "In a wide-gap oxide of Ti, V, Nb, Ta, Mo or W, the gap in r²SCAN is typically 0 to 15% below the measured edge of absorption, by our tests."], "caution": "Some of these results are doubtful; see the notes after them.", "values": {"conductivity_W_per_m_K": null}, "structure": {"cell": {"a": 4.739, "c": 9.188}, "sites": [["Zn", "2a", 0, 0, 0], ["Ta", "4e", 0, 0, 0.332], ["O", "4f", 0.3109, 0.3109, 0], ["O", "8j", 0.2957, 0.2957, 0.323]], "relaxed_in": "r²SCAN", "starting_structure": "a calculated one from the Materials Cloud three-dimensional crystals database, as copied in the data set Massive Atomic Diversity"}, "ground_state": {"method": "r²SCAN", "program": "dft", "energy_above_hull_meV_per_atom": 7, "magnetic_order": "none"}, "notes_on_the_results": {"notes": ["The conductivity isn't settled, since at 600 K the calculated widths of its phonons are on average 10.0% of their frequencies, and we trust this perturbation theory only up to 8%. The fitted force constants give no imaginary phonon.", "The solution itself came to 2.59 W/(m K), as a mean over directions. That and the figures below may be far off, and count as no values. In our tests, crystals that were too anharmonic mostly came out at 0.4 to 0.9 times their measured conductivities, but CuI at 4 times. The force constants were fitted to the forces in 66 randomly displaced supercells, with Born charges found by perturbation theory with r²SCAN.", "By direction, the solution came to 2.65 W/(m K) in the plane of a and b, and 2.47 along c.", "The heat capacity is 3.34 MJ/(m³ K). In displacements as large as classical thermal motion's, the cubic forces are 21% of the harmonic ones. The strongest bonds set that figure, which says little of a loosely held atom. Over all the modes, most of which carry little heat, the phonons' widths are on average 10.0% of their frequencies. Four-phonon collisions make 21% of the scattering of those that carry the heat.", "Half of the heat is carried by phonons below 71 cm⁻¹, and nine tenths below 333, in a spectrum that reaches 886. Half is carried by free paths of over 4.2 nm, in modes that hold 1.4% of the heat capacity. Half is carried by phonons that are faster than 2.8 km/s, and half by those that live longer than 1.5 ps. These medians follow whichever modes still carry the heat, so more scattering can raise them.", "By frequency, in steps of 100 cm⁻¹ from zero, the shares of the heat are 63, 16, 10, 3, 3 and 2%, with 4% above 600. By branch, counted from the lowest at each wavevector, the first 6 carry 19, 9, 13, 9, 11 and 2%, and the other 48 together 38%.", "These are the 8 modes with the largest shares of the heat on this mesh of 405 wavevectors, each with its number of equivalent wavevectors, its frequency, speed and lifetime, and their joint share: branch 1 at q = (1/9, 0, 0), ×4, 24 cm⁻¹, 3.0 km/s, 29 ps, 6.0%; branch 5 at q = (1/9, 0, 1/5), ×8, 65 cm⁻¹, 5.8 km/s, 3.2 ps, 4.1%; branch 1 at q = (1/9, 0, 1/5), ×8, 33 cm⁻¹, 2.8 km/s, 13 ps, 4.0%; branch 1 at q = (1/9, 1/9, 0), ×4, 25 cm⁻¹, 2.1 km/s, 40 ps, 3.4%; branch 5 at q = (0, 0, 1/5), ×2, 49 cm⁻¹, 6.6 km/s, 6.8 ps, 3.1%; branch 3 at q = (2/9, 1/9, 0), ×8, 51 cm⁻¹, 4.7 km/s, 3.8 ps, 2.5%; branch 2 at q = (1/9, 0, 0), ×4, 36 cm⁻¹, 4.5 km/s, 5.2 ps, 2.3%; branch 1 at q = (0, 0, 1/5), ×2, 22 cm⁻¹, 2.8 km/s, 26 ps, 2.0%. The modes nearest Γ also stand for the longer waves that the mesh misses, so their shares, and those of the lowest frequencies, depend on the mesh. The four-phonon rates are sampled at random, so the lifetime and share of a mode that is scattered mostly that way can be far off.", "It would be 21% higher without four-phonon scattering, the same with one isotope of each element, and the same by relaxation times. Tunnelling between modes gives 36% of it, or 0.94 W/(m K), which is left out of the shares of the heat above. Tunnelling isn't calculated again for any figure in grains, with one isotope or without four-phonon scattering. Our own correction for the longest sound waves, which phono3py's mesh samples poorly, gives 8% of the conductivity. In grains of 100 nm, whose walls scatter every phonon, it is 2.36 W/(m K), or 91% as much.", "At 600 K its phonons are strongly damped. Heat then also shifts their frequencies, which is left out, and can change the value by a third or more.", "A separate calculation of its harmonic spectrum, by frozen waves, found no imaginary mode at its own wavevectors.", "The remaining notes are on the crystal's structure and ground state.", "The crystal lies 7 meV per atom above another structure of this formula, a measured one (COD 2002311) in space group Pbcn."]}, "run_times": {"this_property": ["Drawing of randomly displaced supercells: 1 s on 4 vCPUs (AMD EPYC).", "r²SCAN single point, 20 runs: from 18 s to 29 s (both of those: 54 atoms, 2×2×2 k-mesh) on 4 vCPUs (AMD EPYC), summing to 8.0 min.", "r²SCAN single point, 50 runs: from 10 s (72 atoms, 6 k-points) to 24 s (90 atoms, 2×2×2 k-mesh) on 16 vCPUs, summing to 13 min.", "r²SCAN DFPT permittivity and Born charges with their ground state (18 atoms, 75 k-points, 75-point k-mesh for the density and further k-points of its own for the field's response): 8 s on 16 vCPUs (AMD EPYC).", "phono3py and FourPhonon, phonon Boltzmann transport with three-phonon scattering and randomly sampled four-phonon processes, after a fit of force constants to given forces (18 atoms, 405 three-phonon q-points): 2.2 min on 16 vCPUs (AMD EPYC).", "Together these used 4.5 vCPU-hours."]}}